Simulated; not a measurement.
{"formula": "K3Na2AgF9", "space_group": "C2/m", "property": "plasma frequency and Fermi velocity", "method": {"name": "r²SCAN", "program": "The DFT code and BoltzTraP2 26.3.1", "known_error": "In our tests on 28 metals, its plasma frequencies missed the measured ones by 13% in the median and were mostly too high, most of all in the magnets Fe and FeSn, at 1.7 and 2.6 times the measured."}, "notes": ["BoltzTraP2 interpolated the bands from 690 irreducible k-points. The sums over the Fermi surface are at 300 K, without spin–orbit coupling. The plasma frequency is Drude's, unscreened. All electrons are taken to have one mean free path λ, which isn't calculated. Correlations that make electrons heavier are left out.", "These are the figures of the magnetic order that is given, and can change much with that order.", "The remaining notes are on the crystal's structure and ground state.", "Without a U, r²SCAN can turn an insulating oxide or halide with moments into a metal.", "r²SCAN can give a metal moments that are too large, or that the real one lacks, and can choose the wrong order."], "caution": "The crystal's structure or ground state is in some doubt; see the notes after the results.", "structure": {"cell": {"a": 10.394, "b": 5.97, "c": 7.426, "beta": 92}, "sites": [["K", "2a", 0, 0, 0], ["K", "4i", 0.3386, 0, 0.2757], ["Na", "4i", 0.3312, 0, 0.8253], ["Ag", "2c", 0, 0, 0.5], ["F", "2b", 0, 0.5, 0], ["F", "4e", 0.25, 0.25, 0], ["F", "4i", 0.1271, 0, 0.6958], ["F", "8j", 0.1016, 0.2398, 0.3726]], "relaxed_in": "r²SCAN", "starting_structure": "a calculated one from the Alexandria database"}, "values": {"plasma_frequency_eV": 0.49, "rms_fermi_velocity_1e5_m_per_s": 0.55, "resistivity_times_mean_free_path_1e-16_ohm_m2": 123, "lowest_plasma_frequency_eV": 0.34, "highest_plasma_frequency_eV": 0.59, "resistivity_times_mean_free_path_along_best_axis_1e-16_ohm_m2": 91.8, "resistivity_times_mean_free_path_along_worst_axis_1e-16_ohm_m2": 247, "spin_polarisation_of_current_percent": 100}, "ground_state": {"method": "r²SCAN", "program": "dft", "energy_above_hull_meV_per_atom": 37, "magnetic_order": "ferromagnetic"}, "notes_on_the_results": {"notes": ["The plasma frequency is 0.59 eV along [101], 0.52 along b and 0.34 at 20° from [10−1], with a root mean square of 0.49.", "The resistivity times λ is 91.8 × 10⁻¹⁶ Ω m² at 2° from [101], 105 along b and 247 at 21° from [10−1], with a harmonic mean of 123.", "The mean plasma frequency is 0.49 eV for the majority spin and 0.01 eV for the minority spin, which add in squares. In these sums the two spins have 0.48 and 0.00 states per eV and atom. With one relaxation time, the current's spin polarisation is 100%, in favour of the majority spin.", "The remaining notes are on the crystal's structure and ground state.", "The crystal's relaxation moved far from the starting structure.", "The crystal's relaxation began in space group P-3m1 with 15 atoms in the primitive cell, and didn't keep that symmetry.", "The ground state's Fermi level lies about 0.1 eV below a gap of about 0.4 eV, with 1 hole between them for every 15 atoms."]}, "run_times": {"this_property": ["r²SCAN single point with band energies, 5 runs (15 atoms, 400 k-points, spin-polarised): from 87 s (bands at 93 k-points) to 1.8 min (bands at 320 k-points) on 16 vCPUs (Intel Xeon), summing to 8.2 min.", "BoltzTraP2, band interpolation and Boltzmann transport, 3 runs (15 atoms, 8 bands): from 3 s (262 irreducible k-points) to 4 s (690 irreducible k-points) on 4 vCPUs (AMD EPYC), summing to 11 s.", "Together these used 2.2 vCPU-hours."]}}